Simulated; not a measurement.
{"formula": "PbGdAgS3", "space_group": "C2/m", "property": "magnetic ground state among collinear orders", "method": {"name": "r²SCAN", "program": "dft", "known_error": "On compounds whose moments are Gd's in our tests, it told rightly whether a magnet has a net moment or is an antiferromagnet in 74 of 88, and gave a net moment to 14 of the 68 antiferromagnets. Its competing phases and elements may have used any of our builds. Put on one zero, their energies agreed within 0.13 meV per atom in nine of ten, but about one magnetic run in fifty ended in another state."}, "notes": ["The moments are spins alone, and a site's is that within a sphere whose radius is about 0.4 of its atom's shortest bond.", "The values with spin–orbit coupling rest on a further run, with no atom moved and the spins started along c. All the others leave it out.", "The gap in r²SCAN is typically 20 to 30% too narrow, by our tests.", "With spin–orbit coupling a gap in r²SCAN is usually too narrow, so it needn't be nearer the real one than the gap without."], "caution": "Some of these results are doubtful; see the notes after them.", "structure": {"cell": {"a": 17.433, "b": 3.974, "c": 8.384, "beta": 103.99}, "sites": [["Ag", "4i", 0.0219, 0, 0.7118], ["Pb", "4i", 0.3672, 0, 0.9283], ["Gd", "4i", 0.336, 0, 0.4121], ["S", "2a", 0, 0, 0], ["S", "2d", 0, 0.5, 0.5], ["S", "4i", 0.172, 0, 0.3589], ["S", "4i", 0.1796, 0, 0.8216]], "relaxed_in": "r²SCAN", "starting_structure": "a calculated one from the Open Quantum Materials Database"}, "values": {"magnetic_order": "antiferromagnetic", "kind_of_order_is_decided_in_this_method": true, "net_moment_μB_per_formula_unit": 0.0, "site_moments_μB": {"Gd": [6.96, -6.96]}, "with_spin_orbit": {"sizes_of_spin_moments_μB": {"Gd": 6.93}}, "without_it_on_the_same_k_points": {"sizes_of_spin_moments_μB": {"Gd": 6.96}}, "list_of_orders": [{"order": "spins opposed in none of the Gd–Gd pairs at 3.97 Å, all at 4.15 Å, all at 5.55 Å and none at 7.12 Å", "energy_meV_per_magnetic_atom": -2.6}, {"order": "the ground state's order (spins opposed in none of the Gd–Gd pairs at 3.97 Å, all at 4.15 Å, all at 5.55 Å and all at 7.12 Å)", "energy_meV_per_magnetic_atom": -2.6}, {"order": "spins opposed in all of the Gd–Gd pairs at 3.97 Å, half at 4.15 Å, all at 5.55 Å and half at 7.12 Å", "energy_meV_per_magnetic_atom": -2.2}, {"order": "spins opposed in none of the Gd–Gd pairs at 3.97 Å, all at 4.15 Å, none at 5.55 Å and none at 7.12 Å", "energy_meV_per_magnetic_atom": -1.7}, {"order": "parallel spins", "energy_meV_per_magnetic_atom": 0}]}, "ground_state": {"method": "r²SCAN", "program": "dft", "energy_above_hull_meV_per_atom": 21}, "notes_on_the_results": {"notes": ["By their coarse meshes of k-points, the list's energies can be several meV off.", "Spins are parallel out to 3.97 Å, and opposed in all of the Gd–Gd pairs at 4.15 Å and in all at 5.55 Å. The spins form alternating (100) layers, 2.9 to 5.5 Å apart. The pairs that S bridges at over 140° are Gd–S–Gd at 5.55 Å (180°), all opposed.", "This is the lowest state found from ten collinear starts. The list's distances and energies, per Gd, are from rougher runs with fewer k-points, on the structure relaxed from parallel spins. With the full k-points, and relaxed only where that promised a gain, this state lies 2.6 meV per Gd below parallel spins. Relaxing this order promised next to no gain, so its structure is the one to which the parallel start relaxed. The list leaves out further states, from −1.7 up."]}}